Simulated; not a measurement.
{"material": "amorphous Zr₃₆La₂₆Si₂₆Al₁₂ oxide", "nominal_atomic_percent": {"Al": 4.27, "La": 9.25, "O": 64.41, "Si": 9.25, "Zr": 12.81}, "how_its_cells_were_made": "The learned potential PET-MAD-S 1.6 cooled 6 melts of about 101 atoms (starting temperature 3700 to 4400 K) at 82 to 97 K/ps, with its pressure corrected to DFT's, to 45% of their starting temperature, and then to 300 K in a few ps. VASP, in r²SCAN+rVV10 without spin, then relaxed each glass's atoms and volume at 0 K. Springs kept the hot anions from pairing. So fast a quench leaves more disorder than a real glass has, and the composition may really crystallise or unmix.", "cell": "Number 5 of 6. One cell's values scatter about the glass's.", "atoms_in_the_cell": {"Al": 3, "La": 9, "O": 64, "Si": 10, "Zr": 13}, "structure": {"method": "A learned potential's quench, last relaxed in r²SCAN+rVV10 by our DFT code.", "cubic_cell_side_angstrom": 10.99, "positions_angstrom": {"Al": [[2.95, 4.36, 0.36], [7.22, 8.33, 9.17], [7.47, 9.44, 0.78]], "La": [[7.02, 0.66, 8.97], [6.19, 7.3, 4.42], [2.44, 2.02, 6.72], [8.2, 6.61, 1.39], [2.65, 1.84, 2.78], [2.62, 5.9, 3.35], [8.84, 9.87, 3.74], [2.98, 9.39, 4.46], [3.69, 10.03, 10.8]], "O": [[1.67, 10.93, 5.88], [1.19, 4.6, 10.76], [7.1, 8.71, 2.49], [0.86, 9.38, 0.15], [5.58, 0.2, 6.83], [1.53, 2.71, 4.63], [9.5, 6.77, 6.56], [8.48, 2.65, 3.33], [8.5, 5.78, 10.23], [9.26, 3.76, 0.87], [10.12, 9.2, 5.88], [8.77, 8.82, 8.14], [4.48, 0.81, 9.41], [4.13, 1.31, 4.93], [3.39, 9.91, 7.82], [9.92, 3.94, 9.09], [9.67, 0.34, 8.35], [5.78, 4.51, 3.48], [2.11, 3.93, 1.96], [3.92, 3.29, 8.38], [1.01, 5.88, 5.44], [7.93, 0.19, 1.81], [1.5, 1.75, 8.89], [5.86, 9.31, 8.52], [2.04, 7.83, 6.82], [7.36, 6.9, 8.08], [6.52, 2.38, 5.71], [0.26, 10.31, 2.44], [5.27, 2.37, 2.1], [3.59, 2.8, 10.95], [10.5, 7.48, 9.63], [9.82, 7.65, 3.35], [3.21, 5.44, 9.84], [2.05, 7.08, 1.11], [2.52, 8.11, 9.42], [6.53, 5.4, 5.98], [4.09, 7.45, 3.76], [4.0, 10.63, 2.52], [7.72, 8.61, 5.61], [5.86, 10.45, 0.52], [0.72, 9.71, 8.26], [2.11, 0.53, 0.86], [10.5, 0.57, 0.08], [6.92, 7.93, 10.85], [6.05, 2.78, 9.76], [8.5, 1.93, 10.35], [6.45, 0.14, 4.27], [7.68, 4.41, 8.14], [9.36, 8.87, 0.87], [8.11, 5.74, 3.77], [10.92, 4.73, 3.42], [2.96, 5.31, 7.09], [4.84, 8.8, 5.95], [9.93, 0.73, 4.84], [4.27, 4.95, 1.44], [8.03, 9.98, 10.08], [9.34, 4.12, 5.46], [10.64, 6.31, 1.09], [1.45, 7.96, 3.55], [6.77, 4.37, 0.96], [0.71, 5.89, 8.16], [5.26, 5.56, 8.32], [10.95, 2.21, 2.32], [10.96, 2.12, 6.8]], "Si": [[3.8, 4.94, 8.44], [5.52, 4.04, 1.94], [6.67, 5.53, 7.57], [8.95, 8.33, 6.6], [1.61, 6.23, 6.87], [5.67, 1.06, 5.39], [0.68, 10.82, 0.95], [4.94, 9.71, 7.25], [2.11, 8.9, 8.07], [4.47, 2.39, 9.69]], "Zr": [[1.29, 6.62, 10.31], [7.43, 3.89, 4.62], [10.82, 10.98, 6.56], [10.49, 2.67, 4.55], [0.1, 4.31, 1.47], [9.97, 6.03, 4.61], [10.05, 9.51, 9.82], [9.55, 5.84, 8.54], [7.82, 3.86, 10.21], [10.64, 2.05, 8.94], [5.82, 0.41, 2.32], [0.3, 8.13, 1.94], [9.15, 1.81, 1.45]]}}, "density": {"method": "The volume that VASP's r²SCAN+rVV10 gave after the learned potential's quench.", "known_error": "It was 4% from the measured density (root mean square) in 45 oxide glasses and dense films.", "g_per_cm3": 4.78}, "thermal_conductivity": {"method": "Calculated by the harmonic theory of Allen and Feldman, in r²SCAN+rVV10 without spin, by our plane-wave PAW DFT code. That relaxed the cell's atoms again at its volume, to 0.003 eV/Å, and found its force constants by perturbation theory, at 500 eV and Γ. They were interpolated to 4×4×4 wavevectors, with the long-ranged forces of the Born charges. A mode's diffusivity sums its couplings to the others by the heat flux, and we gave that sum's delta function a Gaussian's standard deviation of 1.2 meV, which is four spacings of the lower half of the modes. The modes have Bose–Einstein statistics, and the structure is frozen at every temperature. Anharmonicity, the long free paths of sound waves, any electrons' heat and a film's interfaces are left out.", "known_error": "It usually reads low, and it failed its check on films. For about 55 bulk oxide glasses at room temperature, it gave a median 0.8 of the measured value, and 0.65 to 1.1 for eight in ten. About a quarter of those were measured as diffusivities, which we multiplied by our own heat capacities. For 19 oxide and nitride films the median was 0.8 too, but that range was 0.5 to 1.6, and it predicted the changes between one laboratory's films no better than assuming none. In–Zn and In–Ga–Zn oxides read 0.45 to 0.75, and no oxide of Hf or Zr could be checked. Other temperatures are nearly unchecked, and the cold values can be much lower still, as Si₃N₄'s was at 100 K.", "at_300_k_w_per_m_k": 0.793, "along_x_y_and_z_at_300_k_w_per_m_k": [0.845, 0.785, 0.749], "by_temperature_w_per_m_k": {"100 K": 0.396, "150 K": 0.552, "200 K": 0.662, "250 K": 0.739, "300 K": 0.793, "400 K": 0.861, "500 K": 0.899, "600 K": 0.922}}, "dielectric_response": {"method": "Perturbation theory in r²SCAN+rVV10 by our DFT code, on a shifted 2×2×2 mesh, with the ions' part from the harmonic modes at Γ. One soft mode can dominate that part in a cell.", "known_error": "These weren't themselves checked against measurements. In 356 oxide cells both constants were a median 2% above those of a method in VASP, whose static constant erred by about 25% against measured oxides. That one was 1.6 to 1.8 times too high for five of nine films with much La or Zr, and only 0.4 to 0.6 of the four highest measured constants, those of Nb₂O₅, SrTa₂O₆, LaLuO₃ and a bismuth borate.", "electronic_dielectric_constant": 3.68, "static_dielectric_constant": 16.7, "mean_born_charges_e": {"Al": 2.94, "La": 4.15, "O": -2.22, "Si": 3.45, "Zr": 4.7}}, "run_times": ["r²SCAN+rVV10 relaxation, perturbation theory with a field and Allen–Feldman sums in our DFT code (99 atoms): 572 s on 16 vCPUs (AMD EPYC)."]}